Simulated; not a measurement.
{"material": "monolayer PtSe₂ on Hf(10-10)", "family": "contacts to monolayer semiconductors", "design": {"channel": "PtSe2", "contact": "Hf", "face": "(10-10)"}, "system": "monolayer PtSe₂ on Hf(10-10)", "channel": "PtSe₂", "contact": "Hf", "contact_structure": "hcp", "contact_face": "(10-10)", "method": "One unstrained sheet on a slab of the contact, relaxed in r²SCAN+rVV10 by our DFT code, with 0.1 eV of Gaussian smearing, from a structure that the learned potential PET-MAD had chosen and relaxed. The free sheet's HSE06 band edges, with spin–orbit shifts from r²SCAN in VASP, are placed by the electrostatic potential at the sheet's innermost atoms. The values are the cells' weighted mean.", "check_against_measurements": {"summary": "Against published spectra of 18 monolayers on clean conductors (such as those of Bruix et al.), hole barriers were 0.20 eV off (root mean square, and 0.64 at worst), and the change from one channel to another 0.13 eV off, while three monolayer transistors' electron barriers (Xing et al. and Liu et al.) were 0.16 to 0.63 eV under the calculated ones. The change from one contact to another is much less sure: in those spectra it was 0.23 eV off, no better than predicting no change (0.20), and in devices, mostly of thicker flakes that were calculated as one sheet, it was 0.34 eV off against 0.42, a gain that rests on one laboratory's series, with only 5 of 14 large calculated changes measured at half their size or more. One more measured contact gave no result, as its relaxation didn't settle. A later comparison, with one spectrum each of MoSSe, WSSe, PtTe₂, phosphorene, arsenene and PbI₂ (such as that of Sakano et al.), was worse: their hole barriers were 0.38 eV off (0.73 for phosphorene), and a change of channel 0.41 eV, against 0.73 for predicting none. Beyond those, only the dichalcogenides of Mo and W, PtSe₂, InSe and GaSe were compared. The other properties, the metallic compounds and most of the other contacts weren't.", "properties": {"electron barrier": {"bar": "missed, with an error of 0.23 eV in a change of contact in spectra, against 0.20 for predicting no change, though it met the bar in devices and, over all the spectra, for a change of channel", "least_change_taken_as_resolved": "0.45 eV"}, "hole barrier": {"bar": "missed, with an error of 0.23 eV in a change of contact in spectra, against 0.20 for predicting no change, though it met the bar in devices and, over all the spectra, for a change of channel", "least_change_taken_as_resolved": "0.45 eV"}}, "failed": {"a barrier's change between two contacts, against spectra": "an error in a change of 0.23 eV, against a bar of 0.40 and 0.20 for predicting no change, though it beat that against devices"}}, "limits": "This is an ideal, clean and static contact to an undoped sheet, unlike a metal that is evaporated straight onto one. The free sheet's edges are moved rigidly, which leaves out the contact's screening of the gap and the mixing of their states. Barriers read from transistors can be far lower. Only pure Fe, Co and Ni have spin, and no charge density wave is looked for, though a contact's free top layer can relax into one. The sheet can shift one thin slab's work function by up to about 0.3 eV.", "caution": "Some of these results are doubtful; see the notes after them.", "definitions": "The electron barrier is the sheet's conduction edge less the Fermi level, and the hole barrier the Fermi level less its valence edge. The spacing is between the two facing planes of atoms. The work of separation parts the two without letting either relax.", "free_sheet": {"structure": "1T", "lattice_A": [3.684, 3.684], "ionisation_energy_eV": 5.874, "electron_affinity_eV": 4.133}, "values": {"electron_barrier_eV": 1.679, "hole_barrier_eV": 0.062, "work_function_of_slab_underside_eV": 3.977, "vacuum_level_change_on_adding_sheet_eV": 0.811, "rigid_work_of_separation_J_per_m2": 4.237, "spacing_between_outer_planes_A": 1.846}, "cells": [{"contact_thickness": "8 planes", "contact_strains": [0.0077, 0.0017], "area_A2": 129.32, "weight": 0.5, "values": {"electron_barrier_eV": 1.682, "hole_barrier_eV": 0.059, "work_function_of_slab_underside_eV": 3.96, "vacuum_level_change_on_adding_sheet_eV": 0.834, "rigid_work_of_separation_J_per_m2": 4.224, "spacing_between_outer_planes_A": 1.847}, "largest_force_eV_per_A": 0.04, "structure_from_learned_potential": {"cell_A": [[0.0, 6.382, 0.0], [-20.264, -3.191, 0.0], [0.0, 0.0, 28.522]], "symbols": ["Pt", "Se", "Se", "Pt", "Se", "Se", "Pt", "Se", "Se", "Pt", "Se", "Se", "Pt", "Se", "Se", "Pt", "Se", "Se", "Pt", "Se", "Se", "Pt", "Se", "Se", "Pt", "Se", "Se", "Pt", "Se", "Se", "Pt", "Se", "Se", "Hf", "Hf", "Hf", "Hf", "Hf", "Hf", "Hf", "Hf", "Hf", "Hf", "Hf", "Hf", "Hf", "Hf", "Hf", "Hf", "Hf", "Hf", "Hf", "Hf", "Hf", "Hf", "Hf", "Hf", "Hf", "Hf", "Hf", "Hf", "Hf", "Hf", "Hf", "Hf", "Hf", "Hf", "Hf", "Hf", "Hf", "Hf", "Hf", "Hf", "Hf", "Hf", "Hf", "Hf", "Hf", "Hf", "Hf", "Hf", "Hf", "Hf", "Hf", "Hf", "Hf", "Hf", "Hf", "Hf", "Hf", "Hf", "Hf", "Hf", "Hf", "Hf", "Hf", "Hf"], "positions_A": [[-18.581, 6.509, 19.598], [-18.348, 8.466, 21.118], [-16.769, 7.641, 17.984], [-14.984, 6.55, 19.514], [-15.108, 8.52, 20.93], [-12.595, 6.559, 17.161], [-16.807, 9.69, 19.604], [-17.073, 11.633, 21.117], [-14.841, 10.706, 18.477], [-11.314, 5.986, 19.778], [-11.778, 7.92, 21.135], [-9.278, 6.84, 18.774], [-13.186, 9.295, 19.717], [-13.295, 12.246, 21.181], [-11.167, 10.17, 18.642], [-7.444, 5.801, 20.043], [-7.602, 8.69, 21.522], [-5.956, 7.196, 18.672], [-9.348, 9.061, 19.857], [-8.915, 10.848, 21.429], [-7.61, 9.79, 17.196], [-3.887, 6.119, 19.537], [-3.408, 8.021, 20.99], [-2.567, 6.59, 17.237], [-5.736, 9.317, 20.028], [-5.479, 11.411, 21.222], [-4.009, 10.208, 18.501], [-0.112, 6.571, 19.431], [-0.07, 8.54, 20.859], [1.667, 7.656, 17.959], [-1.953, 9.394, 19.631], [-1.893, 12.216, 20.967], [-0.239, 10.725, 18.419], [-0.053, -0.084, 16.378], [-5.116, 0.024, 16.271], [-10.057, -0.022, 16.274], [-15.116, -0.1, 16.392], [0.046, 3.141, 16.127], [-5.086, 3.195, 16.199], [-10.142, 3.174, 16.295], [-15.222, 3.141, 16.161], [-2.541, 4.775, 15.164], [-7.602, 4.913, 15.06], [-12.65, -1.638, 15.141], [-17.717, -1.726, 15.238], [-2.532, 1.716, 15.104], [-7.61, 1.57, 15.151], [-12.679, 1.703, 15.068], [-17.734, 1.471, 15.245], [0.0, 4.786, 13.49], [-5.066, 4.786, 13.49], [-10.132, 4.786, 13.49], [-15.198, -1.595, 13.49], [0.0, 1.595, 13.49], [-5.066, 1.595, 13.49], [-10.132, 1.595, 13.49], [-15.198, 1.595, 13.49], [-2.533, 3.191, 12.443], [-7.599, 3.191, 12.443], [-12.665, 3.191, 12.443], [-17.731, 3.191, 12.443], [-2.533, 0.0, 12.443], [-7.599, 0.0, 12.443], [-12.665, 0.0, 12.443], [-17.731, 0.0, 12.443], [0.0, 3.191, 10.661], [-5.066, 3.191, 10.661], [-10.132, 3.191, 10.661], [-15.198, 3.191, 10.661], [0.0, 6.382, 10.661], [-5.066, 0.0, 10.661], [-10.132, 0.0, 10.661], [-15.198, 0.0, 10.661], [-2.533, 1.595, 9.663], [-7.599, 1.595, 9.663], [-12.665, 1.595, 9.663], [-17.731, 1.595, 9.663], [-2.533, 4.786, 9.663], [-7.599, 4.786, 9.663], [-12.665, -1.595, 9.663], [-17.731, -1.595, 9.663], [0.0, 1.595, 7.912], [-5.066, 1.595, 7.912], [-10.132, 1.595, 7.912], [-15.198, 1.595, 7.912], [0.0, 4.786, 7.912], [-5.066, 4.786, 7.912], [-10.132, 4.786, 7.912], [-15.198, -1.595, 7.912], [-2.533, 0.0, 7.0], [-7.599, 0.0, 7.0], [-12.665, 0.0, 7.0], [-17.731, 0.0, 7.0], [-2.533, 3.191, 7.0], [-7.599, 3.191, 7.0], [-12.665, 3.191, 7.0], [-17.731, 3.191, 7.0]]}, "structure_after_dft": {"cell_A": [[0.0, 6.382, 0.0], [-20.264, -3.191, 0.0], [0.0, 0.0, 28.522]], "symbols": ["Pt", "Se", "Se", "Pt", "Se", "Se", "Pt", "Se", "Se", "Pt", "Se", "Se", "Pt", "Se", "Se", "Pt", "Se", "Se", "Pt", "Se", "Se", "Pt", "Se", "Se", "Pt", "Se", "Se", "Pt", "Se", "Se", "Pt", "Se", "Se", "Hf", "Hf", "Hf", "Hf", "Hf", "Hf", "Hf", "Hf", "Hf", "Hf", "Hf", "Hf", "Hf", "Hf", "Hf", "Hf", "Hf", "Hf", "Hf", "Hf", "Hf", "Hf", "Hf", "Hf", "Hf", "Hf", "Hf", "Hf", "Hf", "Hf", "Hf", "Hf", "Hf", "Hf", "Hf", "Hf", "Hf", "Hf", "Hf", "Hf", "Hf", "Hf", "Hf", "Hf", "Hf", "Hf", "Hf", "Hf", "Hf", "Hf", "Hf", "Hf", "Hf", "Hf", "Hf", "Hf", "Hf", "Hf", "Hf", "Hf", "Hf", "Hf", "Hf", "Hf"], "positions_A": [[-18.549, 6.553, 19.596], [-18.316, 8.479, 21.155], [-16.746, 7.676, 17.986], [-14.916, 6.633, 19.483], [-15.081, 8.572, 20.928], [-12.634, 6.576, 17.126], [-16.814, 9.729, 19.644], [-17.102, 11.681, 21.142], [-14.874, 10.758, 18.48], [-11.282, 6.039, 19.744], [-11.748, 7.984, 21.099], [-9.281, 6.92, 18.704], [-13.17, 9.364, 19.702], [-13.27, 12.258, 21.122], [-11.154, 10.224, 18.588], [-7.453, 5.872, 19.963], [-7.593, 8.763, 21.465], [-5.915, 7.26, 18.632], [-9.342, 9.12, 19.814], [-8.954, 10.959, 21.324], [-7.637, 9.805, 17.151], [-3.878, 6.19, 19.54], [-3.397, 8.121, 20.965], [-2.546, 6.598, 17.182], [-5.74, 9.374, 19.978], [-5.53, 11.459, 21.201], [-3.988, 10.285, 18.467], [-0.148, 6.675, 19.376], [-0.054, 8.607, 20.83], [1.72, 7.688, 17.949], [-1.94, 9.489, 19.62], [-1.875, 12.308, 20.929], [-0.188, 10.798, 18.418], [-0.02, -0.094, 16.329], [-5.127, 0.04, 16.229], [-10.07, 0.017, 16.203], [-15.165, -0.128, 16.317], [0.048, 3.197, 16.103], [-5.08, 3.174, 16.193], [-10.195, 3.174, 16.206], [-15.225, 3.189, 16.142], [-2.539, 4.791, 15.154], [-7.605, 4.92, 15.05], [-12.656, -1.61, 15.134], [-17.739, -1.736, 15.242], [-2.531, 1.726, 15.087], [-7.61, 1.612, 15.139], [-12.666, 1.708, 15.05], [-17.705, 1.467, 15.223], [0.0, 4.786, 13.467], [-5.066, 4.786, 13.467], [-10.132, 4.786, 13.467], [-15.198, -1.595, 13.467], [0.0, 1.595, 13.467], [-5.066, 1.595, 13.467], [-10.132, 1.595, 13.467], [-15.198, 1.595, 13.467], [-2.533, 3.191, 12.458], [-7.599, 3.191, 12.458], [-12.665, 3.191, 12.458], [-17.731, 3.191, 12.458], [-2.533, 0.0, 12.458], [-7.599, 0.0, 12.458], [-12.665, 0.0, 12.458], [-17.731, 0.0, 12.458], [0.0, 3.191, 10.676], [-5.066, 3.191, 10.676], [-10.132, 3.191, 10.676], [-15.198, 3.191, 10.676], [0.0, 6.382, 10.676], [-5.066, 0.0, 10.676], [-10.132, 0.0, 10.676], [-15.198, 0.0, 10.676], [-2.533, 1.595, 9.716], [-7.599, 1.595, 9.716], [-12.665, 1.595, 9.716], [-17.731, 1.595, 9.716], [-2.533, 4.786, 9.716], [-7.599, 4.786, 9.716], [-12.665, -1.595, 9.716], [-17.731, -1.595, 9.716], [0.0, 1.595, 7.942], [-5.066, 1.595, 7.942], [-10.132, 1.595, 7.942], [-15.198, 1.595, 7.942], [0.0, 4.786, 7.942], [-5.066, 4.786, 7.942], [-10.132, 4.786, 7.942], [-15.198, -1.595, 7.942], [-2.533, 0.0, 7.063], [-7.599, 0.0, 7.063], [-12.665, 0.0, 7.063], [-17.731, 0.0, 7.063], [-2.533, 3.191, 7.063], [-7.599, 3.191, 7.063], [-12.665, 3.191, 7.063], [-17.731, 3.191, 7.063]]}}, {"contact_thickness": "10 planes", "contact_strains": [0.0077, 0.0017], "area_A2": 129.32, "weight": 0.5, "values": {"electron_barrier_eV": 1.676, "hole_barrier_eV": 0.065, "work_function_of_slab_underside_eV": 3.993, "vacuum_level_change_on_adding_sheet_eV": 0.788, "rigid_work_of_separation_J_per_m2": 4.25, "spacing_between_outer_planes_A": 1.846}, "largest_force_eV_per_A": 0.028, "structure_from_learned_potential": {"cell_A": [[0.0, 6.382, 0.0], [-20.264, -3.191, 0.0], [0.0, 0.0, 31.289]], "symbols": ["Pt", "Se", "Se", "Pt", "Se", "Se", "Pt", "Se", "Se", "Pt", "Se", "Se", "Pt", "Se", "Se", "Pt", "Se", "Se", "Pt", "Se", "Se", "Pt", "Se", "Se", "Pt", "Se", "Se", "Pt", "Se", "Se", "Pt", "Se", "Se", "Hf", "Hf", "Hf", "Hf", "Hf", "Hf", "Hf", "Hf", "Hf", "Hf", "Hf", "Hf", "Hf", "Hf", "Hf", "Hf", "Hf", "Hf", "Hf", "Hf", "Hf", "Hf", "Hf", "Hf", "Hf", "Hf", "Hf", "Hf", "Hf", "Hf", "Hf", "Hf", "Hf", "Hf", "Hf", "Hf", "Hf", "Hf", "Hf", "Hf", "Hf", "Hf", "Hf", "Hf", "Hf", "Hf", "Hf", "Hf", "Hf", "Hf", "Hf", "Hf", "Hf", "Hf", "Hf", "Hf", "Hf", "Hf", "Hf", "Hf", "Hf", "Hf", "Hf", "Hf", "Hf", "Hf", "Hf", "Hf", "Hf", "Hf", "Hf", "Hf", "Hf", "Hf", "Hf", "Hf", "Hf", "Hf", "Hf", "Hf"], "positions_A": [[-18.581, 6.511, 22.366], [-18.348, 8.469, 23.885], [-16.768, 7.642, 20.752], [-14.984, 6.552, 22.279], [-15.108, 8.521, 23.696], [-12.596, 6.558, 19.925], [-16.807, 9.691, 22.37], [-17.074, 11.632, 23.884], [-14.841, 10.708, 21.242], [-11.314, 5.986, 22.539], [-11.778, 7.918, 23.898], [-9.278, 6.842, 21.538], [-13.187, 9.296, 22.482], [-13.293, 12.244, 23.944], [-11.168, 10.169, 21.405], [-7.446, 5.802, 22.808], [-7.604, 8.693, 24.289], [-5.955, 7.197, 21.439], [-9.348, 9.062, 22.621], [-8.919, 10.851, 24.192], [-7.608, 9.79, 19.961], [-3.888, 6.118, 22.304], [-3.408, 8.02, 23.756], [-2.567, 6.589, 20.004], [-5.737, 9.318, 22.796], [-5.481, 11.412, 23.989], [-4.011, 10.208, 21.268], [-0.113, 6.572, 22.2], [-0.071, 8.542, 23.626], [1.666, 7.657, 20.727], [-1.954, 9.394, 22.397], [-1.894, 12.217, 23.735], [-0.239, 10.727, 21.186], [-0.053, -0.083, 19.144], [-5.117, 0.024, 19.038], [-10.057, -0.022, 19.04], [-15.118, -0.098, 19.156], [0.046, 3.142, 18.895], [-5.085, 3.194, 18.964], [-10.139, 3.175, 19.059], [-15.222, 3.141, 18.927], [-2.541, 4.776, 17.928], [-7.601, 4.913, 17.825], [-12.65, -1.637, 17.906], [-17.717, -1.725, 18.003], [-2.532, 1.716, 17.871], [-7.609, 1.57, 17.916], [-12.679, 1.704, 17.833], [-17.734, 1.473, 18.011], [0.0, 4.786, 16.26], [-5.066, 4.786, 16.26], [-10.132, 4.786, 16.26], [-15.198, -1.595, 16.26], [0.0, 1.595, 16.26], [-5.066, 1.595, 16.26], [-10.132, 1.595, 16.26], [-15.198, 1.595, 16.26], [-2.533, 3.191, 15.208], [-7.599, 3.191, 15.208], [-12.665, 3.191, 15.208], [-17.731, 3.191, 15.208], [-2.533, 0.0, 15.208], [-7.599, 0.0, 15.208], [-12.665, 0.0, 15.208], [-17.731, 0.0, 15.208], [0.0, 3.191, 13.411], [-5.066, 3.191, 13.411], [-10.132, 3.191, 13.411], [-15.198, 3.191, 13.411], [0.0, 6.382, 13.411], [-5.066, 0.0, 13.411], [-10.132, 0.0, 13.411], [-15.198, 0.0, 13.411], [-2.533, 1.595, 12.449], [-7.599, 1.595, 12.449], [-12.665, 1.595, 12.449], [-17.731, 1.595, 12.449], [-2.533, 4.786, 12.449], [-7.599, 4.786, 12.449], [-12.665, -1.595, 12.449], [-17.731, -1.595, 12.449], [0.0, 1.595, 10.634], [-5.066, 1.595, 10.634], [-10.132, 1.595, 10.634], [-15.198, 1.595, 10.634], [0.0, 4.786, 10.634], [-5.066, 4.786, 10.634], [-10.132, 4.786, 10.634], [-15.198, -1.595, 10.634], [-2.533, 0.0, 9.664], [-7.599, 0.0, 9.664], [-12.665, 0.0, 9.664], [-17.731, 0.0, 9.664], [-2.533, 3.191, 9.664], [-7.599, 3.191, 9.664], [-12.665, 3.191, 9.664], [-17.731, 3.191, 9.664], [0.0, 6.382, 7.898], [-5.066, 0.0, 7.898], [-10.132, 0.0, 7.898], [-15.198, 0.0, 7.898], [0.0, 3.191, 7.898], [-5.066, 3.191, 7.898], [-10.132, 3.191, 7.898], [-15.198, 3.191, 7.898], [-2.533, 4.786, 7.0], [-7.599, 4.786, 7.0], [-12.665, -1.595, 7.0], [-17.731, -1.595, 7.0], [-2.533, 1.595, 7.0], [-7.599, 1.595, 7.0], [-12.665, 1.595, 7.0], [-17.731, 1.595, 7.0]]}, "structure_after_dft": {"cell_A": [[0.0, 6.382, 0.0], [-20.264, -3.191, 0.0], [0.0, 0.0, 31.289]], "symbols": ["Pt", "Se", "Se", "Pt", "Se", "Se", "Pt", "Se", "Se", "Pt", "Se", "Se", "Pt", "Se", "Se", "Pt", "Se", "Se", "Pt", "Se", "Se", "Pt", "Se", "Se", "Pt", "Se", "Se", "Pt", "Se", "Se", "Pt", "Se", "Se", "Hf", "Hf", "Hf", "Hf", "Hf", "Hf", "Hf", "Hf", "Hf", "Hf", "Hf", "Hf", "Hf", "Hf", "Hf", "Hf", "Hf", "Hf", "Hf", "Hf", "Hf", "Hf", "Hf", "Hf", "Hf", "Hf", "Hf", "Hf", "Hf", "Hf", "Hf", "Hf", "Hf", "Hf", "Hf", "Hf", "Hf", "Hf", "Hf", "Hf", "Hf", "Hf", "Hf", "Hf", "Hf", "Hf", "Hf", "Hf", "Hf", "Hf", "Hf", "Hf", "Hf", "Hf", "Hf", "Hf", "Hf", "Hf", "Hf", "Hf", "Hf", "Hf", "Hf", "Hf", "Hf", "Hf", "Hf", "Hf", "Hf", "Hf", "Hf", "Hf", "Hf", "Hf", "Hf", "Hf", "Hf", "Hf", "Hf", "Hf"], "positions_A": [[-18.546, 6.57, 22.364], [-18.314, 8.501, 23.915], [-16.741, 7.689, 20.745], [-14.91, 6.65, 22.228], [-15.085, 8.583, 23.68], [-12.633, 6.571, 19.874], [-16.817, 9.741, 22.395], [-17.125, 11.667, 23.918], [-14.878, 10.774, 21.236], [-11.282, 6.044, 22.493], [-11.755, 7.988, 23.848], [-9.283, 6.922, 21.451], [-13.173, 9.372, 22.452], [-13.272, 12.268, 23.871], [-11.154, 10.228, 21.339], [-7.452, 5.879, 22.714], [-7.596, 8.769, 24.216], [-5.909, 7.271, 21.388], [-9.342, 9.123, 22.561], [-8.953, 10.961, 24.07], [-7.637, 9.791, 19.898], [-3.877, 6.208, 22.304], [-3.391, 8.142, 23.718], [-2.542, 6.604, 19.927], [-5.739, 9.387, 22.737], [-5.539, 11.468, 23.968], [-3.994, 10.305, 21.226], [-0.153, 6.7, 22.137], [-0.055, 8.632, 23.592], [1.715, 7.707, 20.705], [-1.935, 9.51, 22.369], [-1.875, 12.327, 23.69], [-0.179, 10.823, 21.175], [-0.019, -0.081, 19.084], [-5.122, 0.032, 18.983], [-10.069, 0.014, 18.946], [-15.166, -0.114, 19.079], [0.055, 3.198, 18.863], [-5.08, 3.181, 18.95], [-10.2, 3.184, 18.95], [-15.242, 3.186, 18.898], [-2.534, 4.796, 17.897], [-7.604, 4.918, 17.804], [-12.66, -1.609, 17.881], [-17.74, -1.728, 17.977], [-2.528, 1.732, 17.832], [-7.609, 1.605, 17.885], [-12.667, 1.712, 17.803], [-17.709, 1.475, 17.953], [0.0, 4.786, 16.241], [-5.066, 4.786, 16.241], [-10.132, 4.786, 16.241], [-15.198, -1.595, 16.241], [0.0, 1.595, 16.241], [-5.066, 1.595, 16.241], [-10.132, 1.595, 16.241], [-15.198, 1.595, 16.241], [-2.533, 3.191, 15.216], [-7.599, 3.191, 15.216], [-12.665, 3.191, 15.216], [-17.731, 3.191, 15.216], [-2.533, 0.0, 15.216], [-7.599, 0.0, 15.216], [-12.665, 0.0, 15.216], [-17.731, 0.0, 15.216], [0.0, 3.191, 13.43], [-5.066, 3.191, 13.43], [-10.132, 3.191, 13.43], [-15.198, 3.191, 13.43], [0.0, 6.382, 13.43], [-5.066, 0.0, 13.43], [-10.132, 0.0, 13.43], [-15.198, 0.0, 13.43], [-2.533, 1.595, 12.476], [-7.599, 1.595, 12.476], [-12.665, 1.595, 12.476], [-17.731, 1.595, 12.476], [-2.533, 4.786, 12.476], [-7.599, 4.786, 12.476], [-12.665, -1.595, 12.476], [-17.731, -1.595, 12.476], [0.0, 1.595, 10.655], [-5.066, 1.595, 10.655], [-10.132, 1.595, 10.655], [-15.198, 1.595, 10.655], [0.0, 4.786, 10.655], [-5.066, 4.786, 10.655], [-10.132, 4.786, 10.655], [-15.198, -1.595, 10.655], [-2.533, 0.0, 9.705], [-7.599, 0.0, 9.705], [-12.665, 0.0, 9.705], [-17.731, 0.0, 9.705], [-2.533, 3.191, 9.705], [-7.599, 3.191, 9.705], [-12.665, 3.191, 9.705], [-17.731, 3.191, 9.705], [0.0, 6.382, 7.951], [-5.066, 0.0, 7.951], [-10.132, 0.0, 7.951], [-15.198, 0.0, 7.951], [0.0, 3.191, 7.951], [-5.066, 3.191, 7.951], [-10.132, 3.191, 7.951], [-15.198, 3.191, 7.951], [-2.533, 4.786, 7.08], [-7.599, 4.786, 7.08], [-12.665, -1.595, 7.08], [-17.731, -1.595, 7.08], [-2.533, 1.595, 7.08], [-7.599, 1.595, 7.08], [-12.665, 1.595, 7.08], [-17.731, 1.595, 7.08]]}}], "notes_on_the_results": {"notes": ["in the first cell, the atoms of the sheet's lowest plane lie from 0.91 to 2.49 Å over the contact's top plane, and the barriers are means over places that differ by up to 0.88 eV", "in the second cell, the atoms of the sheet's lowest plane lie from 0.90 to 2.48 Å over the contact's top plane, and the barriers are means over places that differ by up to 0.88 eV", "a bond in the sheet has changed by over 10%, so the barriers only say where the free sheet's edges would lie"]}, "run_times": ["starting structure from the learned potential PET-MAD, 2 runs (97 to 113 atoms): 65 to 90 s each on 16 vCPUs (AMD EPYC, Intel Xeon).", "r²SCAN+rVV10 relaxation in our DFT code, 2 runs (97 to 113 atoms): 1,702 to 2,772 s each on 60 vCPUs (AMD EPYC, Intel Xeon).", "r²SCAN+rVV10 single point in our DFT code, 2 runs (97 to 113 atoms): 446 to 523 s each on 60 vCPUs (AMD EPYC).", "r²SCAN+rVV10 single points on the whole and its two parts in our DFT code, 2 runs (97 to 113 atoms): 428 to 602 s each on 60 vCPUs (AMD EPYC)."]}